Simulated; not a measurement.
{"formula": "C16H11MnMoO9S2", "space_group": "P-1", "property": "orbital make-up of the electronic states", "method": {"name": "r²SCAN+rVV10, with Löwdin's projections of the states", "program": "our DFT code", "known_error": "In our tests on 61 crystals, our DFT code and VASP agreed within 0.05 eV on a centre and 1 point on a share nine times in ten, but another choice of orbitals often changes a share by 10 to 60% of itself, and typically moves a centre by 0.1 eV, or by 0.3 for an early metal's d and 0.7 for a metal's p."}, "notes": ["Our DFT code projects the states on free atoms' orbitals, made orthogonal by Löwdin's method, and our own script averages over energy, so counts and shares are approximate.", "A shell's centre is the mean energy of the middle 80% of its filled states, over all its element's atoms, and its marks are the means around their 10% and 90% points. Its count includes its share of the bonds, so a formally empty shell has one too.", "What a shell has below the lowest energy that is counted, as in the 2s bands of N, O and F, is left out, so its count can be short.", "Energies are from the valence-band top, and states are counted down to −12 eV. A shell may have gaps between its marks, so its centre is a mean and needn't be a level. Weight in a distant band can pull a mark far out, and the centre too.", "The shares of the highest filled and the lowest empty state are means over any states that are degenerate with them. Those within 0.3 eV can differ, since a flatter band nearby can outweigh that state.", "The rest of the states lies in shells that aren't named, such as most elements' outer s, or in no orbital, as between the atoms. Most metals' empty p shells aren't projected on, so their neighbours' counts and shares take in part of that weight.", "The remaining notes are on the crystal's structure and ground state.", "In a crystal of molecules, the gap in r²SCAN+rVV10 was typically 35 to 45% narrower than by G₀W₀ in our tests."], "caution": "The crystal's structure or ground state is in some doubt; see the notes after the results.", "values": {"filled_shells": {"Mn 3d": {"electrons_per_atom": 6.0, "centre_eV": -1.44, "lower_mark_eV": -5.6, "upper_mark_eV": -0.2}, "Mo 4d": {"electrons_per_atom": 4.9, "centre_eV": -2.56, "lower_mark_eV": -6.9, "upper_mark_eV": -0.4}, "H 1s": {"electrons_per_atom": 0.7, "centre_eV": -6.17, "lower_mark_eV": -9.6, "upper_mark_eV": -3.3}, "C 2p": {"electrons_per_atom": 2.5, "centre_eV": -5.61, "lower_mark_eV": -9.0, "upper_mark_eV": -2.2}, "O 2p": {"electrons_per_atom": 4.4, "centre_eV": -5.36, "lower_mark_eV": -8.5, "upper_mark_eV": -1.7}, "S 3p": {"electrons_per_atom": 4.2, "centre_eV": -3.15, "lower_mark_eV": -6.4, "upper_mark_eV": -0.9}}, "shares_within_0.3_eV_of_the_valence_band_top_percent": {"Mn 3d": 32, "C 2p": 20, "S 3p": 18, "O 2p": 15, "Mo 4d": 12, "the rest": 4}, "shares_within_0.3_eV_of_the_conduction_band_bottom_percent": {"C 2p": 50, "Mo 4d": 18, "O 2p": 12, "Mn 3d": 7, "S 3p": 3, "the rest": 9}, "shares_of_the_highest_filled_state_percent": {"Mn 3d": 25, "C 2p": 21, "S 3p": 20, "O 2p": 15, "Mo 4d": 14, "the rest": 4}, "shares_of_the_lowest_empty_state_percent": {"C 2p": 51, "Mo 4d": 18, "O 2p": 11, "Mn 3d": 7, "S 3p": 3, "the rest": 9}}, "structure": {"cell": {"a": 9.029, "b": 9.84, "c": 11.48, "alpha": 83.63, "beta": 71.75, "gamma": 77.59}, "sites": [["Mn", "2i", 0.0641, 0.2087, 0.1608], ["Mo", "2i", 0.2478, 0.9965, 0.2558], ["H", "2i", 0.1611, 0.5074, 0.6308], ["H", "2i", 0.2041, 0.849, 0.5051], ["H", "2i", 0.2019, 0.6272, 0.9517], ["H", "2i", 0.3521, 0.545, 0.5476], ["H", "2i", 0.2553, 0.5821, 0.0894], ["H", "2i", 0.3061, 0.6881, 0.3106], ["H", "2i", 0.3215, 0.4613, 0.9687], ["H", "2i", 0.3365, 0.4006, 0.6569], ["H", "2i", 0.3813, 0.0485, 0.4583], ["H", "2i", 0.4048, 0.9916, 0.7638], ["H", "2i", 0.4535, 0.2111, 0.8577], ["C", "2i", 0.0114, 0.3911, 0.1416], ["C", "2i", 0.0344, 0.943, 0.3165], ["C", "2i", 0.0756, 0.1775, 0.0077], ["C", "2i", 0.1371, 0.8126, 0.7812], ["C", "2i", 0.2279, 0.422, 0.4135], ["C", "2i", 0.245, 0.3187, 0.322], ["C", "2i", 0.2405, 0.932, 0.1002], ["C", "2i", 0.2856, 0.4627, 0.5897], ["C", "2i", 0.2982, 0.8635, 0.4221], ["C", "2i", 0.294, 0.5705, 0.9907], ["C", "2i", 0.3557, 0.307, 0.2128], ["C", "2i", 0.3516, 0.7783, 0.3184], ["C", "2i", 0.3945, 0.9666, 0.3984], ["C", "2i", 0.4797, 0.8309, 0.2307], ["C", "2i", 0.4831, 0.3889, 0.1732], ["C", "2i", 0.5066, 0.9459, 0.2809], ["O", "2i", 0.0247, 0.4891, 0.8665], ["O", "2i", 0.0843, 0.0949, 0.6467], ["O", "2i", 0.0885, 0.157, 0.9078], ["O", "2i", 0.1517, 0.5387, 0.4101], ["O", "2i", 0.2687, 0.8236, 0.7421], ["O", "2i", 0.2444, 0.8881, 0.0103], ["O", "2i", 0.2993, 0.368, 0.4974], ["O", "2i", 0.4322, 0.6325, 0.9437], ["O", "2i", 0.5062, 0.4669, 0.2379], ["S", "2i", 0.0941, 0.2172, 0.357], ["S", "2i", 0.3396, 0.189, 0.1108]], "relaxed_in": "r²SCAN+rVV10", "starting_structure": "a measured one from the Crystallography Open Database"}, "ground_state": {"method": "r²SCAN+rVV10", "program": "our DFT code", "energy_above_hull_meV_per_atom": 346, "magnetic_order": "none"}, "notes_on_the_results": {"notes": ["The remaining notes are on the crystal's structure and ground state.", "The crystal's relaxation moved far from the starting structure.", "Its volume ends 6% smaller than in the measured structure from which it began. The calculation leaves out thermal and zero-point expansion."]}, "run_times": {"this_property": ["Our DFT code, r²SCAN+rVV10 single point with density of states (80 atoms, 3×3×3 k-mesh, 210-point k-mesh for the density of states): 9.2 min on 16 vCPUs (Intel Xeon)."]}}